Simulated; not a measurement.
{"property": "XPS core-level shifts at a defect", "host": "In₀.₅Ga₀.₅As, with In and Ga in alternate (001) planes (the real alloy is mostly random)", "formula": "InGaAs2", "space_group": "P-4m2", "defect": "Os on a site of Ga", "symbol": "Os_Ga(+1)", "charge": 1, "series": ["Core-level shifts of the host's atoms around a guest on a site of Ga in In₀.₅Ga₀.₅As, with In and Ga in alternate (001) planes (the real alloy is mostly random)"], "method": "Every value is calculated by DFT, and not measured, in the plane-wave PAW program VASP 6.6.1. The cell has 216 sites, on a lattice from r²SCAN in our DFT code, with one mean-value k-point, a cutoff of 410 eV, a finer grid for the density than usual and the PAW files As_GW, Ga_GW, In and Os_pv. The Ga that gets a hole has Ga_d_GW instead, whose d shell is in the valence, both with the hole and without, but not in the relaxation or the table of atoms. The In that gets a hole has In_d instead, whose d shell is in the valence, both with the hole and without, but not in the relaxation or the table of atoms. The start is the lowest state of this charge in an earlier search of many sites, shapes and spins, in r²SCAN and HSE06. Its relaxation is in the meta-GGA r²SCAN, as a closed shell. That state's bonds, charges and core levels are used to choose at most three atoms, within 5.5 Å of the defect. On that structure, r²SCAN, the screened hybrid HSE06 and the GGA PBEsol give each one's binding energy as the difference of two total energies (ΔSCF), without and with a whole core hole. Its electron leaves the cell, the valence electrons relax, and the atoms and the other core electrons are held. The hole has no spin, and there is no spin–orbit coupling. Such an energy holds a constant of the PAW file, so only its shift is given, from a reference in the same supercell. Our own code aligns each cell with the perfect one by its far atoms' core levels, and takes out the potential of a charged defect's images, as Kumagai and Oba's point charges (Phys. Rev. B 89, 195205) in the crystal's calculated static permittivity. Bader charges are from critic2, with the smooth valence density summed in the whole density's basins, so they can differ from all-electron ones. The warm-ups start from neutral atoms' density, which in a charged cell draws a harmless warning from VASP's mixer (BRMIX).", "definitions": "A positive shift is to a higher binding energy. It's that between two peaks of one sample, with one Fermi level, in the limit of few defects. A defect that moves the Fermi level also moves all the peaks together, which isn't counted. A charged defect's own potential is counted, with no screening by free carriers or by a nearby defect of the other sign. The initial-state part is from the Kohn–Sham core level in the ground state, and the screening part is the rest, which is negative where the electrons screen the hole better than at the reference. The final state is the one that an SCF with a closed shell reached, and there are no satellites, widths or intensities. Few atoms lie beside a dilute defect, so a shift doesn't show that its peak could be seen. A small v is a vacancy.", "lab_check": "This method missed its lab check, whose mark was a mean miss of 25%. On 36 shifts of a host's atom with one or two known bonds changed, r²SCAN's mean miss was 0.63 eV, or 56% of the measured shifts' mean size (59% in HSE06 and 52% in PBEsol). Of the 34 that were measured at 0.3 eV or more, it gave 33 the right sign and 1 almost no shift, but it gave the smaller shift of Si–H in silicon the wrong sign. All are lines of O, C, Si, Ge or As, so no metal's line was checked, and none was measured at a lone defect in a bulk crystal. They are of the same bond at a surface, at an interface or in a film, where its strain, screening and charge differ. Our shift was too large in 13 of the 14 where our defect was charged (mostly O–H), and too small in 15 of the 22 where it was neutral. On 6 shifts between two forms of a guest, mostly in heavily doped or implanted samples, r²SCAN's mean miss was 2.55 eV (89%), with every sign right. Most of that miss is from two shifts in SiO₂ between forms of opposite charge, which it made about 2.5 times too large.", "known_error": "In our tests in r²SCAN, a cell about twice as large moved 35 shifts at 16 charged defects by a mean 0.02 eV (1.5% of their mean size) and at most 0.08, and 12 shifts at 6 neutral ones by a mean 0.04 eV (6%) and at most 0.15, at a deep defect in silicon. A cutoff of 600 eV with harder PAW files for the light elements moved 20 shifts by a mean 0.01 eV (0.7%). Like atoms' core levels in the perfect cells differ by up to 0.04 eV, and mostly by under 0.01, so a shift of under 0.1 eV means little. Searching 47 defects again, with three times the random moves, found a state that was over 0.1 eV lower at 5 of their 154 stable charges (3%), all in oxides.", "notes": ["Os's own line isn't given, as this defect is the reference for Os's other forms in this crystal.", "With one k-point, atoms that should be alike beside a deep defect in silicon can differ in their places and shifts, and the most shifted of them is the one given. This host's narrow gap probably gives it the same error.", "This PAW file for As freezes the shallow 3d shell that holds the hole, which can put its shifts off, above all beside O or F. "], "lines": [{"line": "As 3d", "atom": "As4", "which": "the As whose bonds the defect changes most, or one of several such, which is on or near a site of its own, 2.4 Å from the nearest part of the defect", "neighbours_in_r²SCAN": "1 Os at 2.37 Å, 1 Ga at 2.54 Å and 2 In at 2.67 Å", "Bader_charge_in_r²SCAN_e": -0.46, "against": "the line of As in the perfect crystal", "shift_eV": {"r²SCAN": 0.35, "HSE06": 0.38, "PBEsol": 0.28}, "agreement_between_methods": "The three methods agree on the sign. They span 0.10 eV, or 30% of their mean size.", "parts_in_r²SCAN_eV": {"initial_state": 0.46, "screening": -0.11}, "alignment_and_images_included_in_r²SCAN_eV": 0.13, "reference_sites_in_r²SCAN": [{"neighbours": "2 Ga at 2.48 Å and 2 In at 2.63 Å", "Bader_charge_e": -0.69}]}, {"line": "In 3d", "atom": "In17", "which": "of the In at and around the defect, the one with the largest initial-state shift, which is on or near a site of its own, 4.2 Å from the nearest part of the defect", "neighbours_in_r²SCAN": "4 As at 2.62 to 2.68 Å", "Bader_charge_in_r²SCAN_e": 0.69, "against": "the line of In in the perfect crystal", "shift_eV": {"r²SCAN": 0.13, "HSE06": 0.15, "PBEsol": 0.1}, "agreement_between_methods": "The three methods don't settle the sign, as at least one is within 0.1 eV of zero. They span 0.05 eV, or 39% of their mean size.", "parts_in_r²SCAN_eV": {"initial_state": 0.19, "screening": -0.06}, "alignment_and_images_included_in_r²SCAN_eV": 0.13, "reference_sites_in_r²SCAN": [{"neighbours": "4 As at 2.63 Å", "Bader_charge_e": 0.71}]}, {"line": "Ga 2p", "atom": "Ga6", "which": "of the Ga at and around the defect, the one with the largest initial-state shift, which is on or near a site of its own, 4.1 Å from the nearest part of the defect", "neighbours_in_r²SCAN": "4 As at 2.47 to 2.54 Å", "Bader_charge_in_r²SCAN_e": 0.66, "against": "the line of Ga in the perfect crystal", "shift_eV": {"r²SCAN": 0.12, "HSE06": 0.15, "PBEsol": 0.09}, "agreement_between_methods": "The three methods don't settle the sign, as at least one is within 0.1 eV of zero. They span 0.06 eV, or 50% of their mean size.", "parts_in_r²SCAN_eV": {"initial_state": 0.17, "screening": -0.05}, "alignment_and_images_included_in_r²SCAN_eV": 0.13, "reference_sites_in_r²SCAN": [{"neighbours": "4 As at 2.48 Å", "Bader_charge_e": 0.68}]}], "structure_in_r²SCAN": {"shape": "One Os lies on a 4-fold site of Ga, with 4 As at 2.37 Å.", "largest_force_eV_per_Å": 0.01, "triplet_above_the_closed_shell_at_this_structure_and_k_point_eV": 0.63, "nearest_and_most_shifted_atoms": {"columns": "atom, x, y and z (Å from the defect's middle), Bader charge (e), and initial-state shift (eV; As 3d, Ga 2p and In 3d) from its own site in the perfect crystal, or for one of the defect's own atoms from its reference. The initial-state shifts of Ga and In are rough here, with the d shell frozen, which has moved them by up to 0.6 eV, or more than their size", "rows": ["Os1 0.000 0.000 0.000 -0.01 –", "As2 -1.994 0.012 -1.289 -0.46 +0.46", "As3 1.994 0.012 -1.288 -0.46 +0.46", "As4 0.000 -1.980 1.310 -0.46 +0.46", "As5 0.000 1.986 1.301 -0.46 +0.45", "Ga6 0.000 -4.143 -0.017 +0.66 +0.19", "Ga7 -4.153 0.008 0.040 +0.66 +0.18", "Ga8 4.154 0.008 0.040 +0.66 +0.18", "Ga9 0.000 4.154 -0.020 +0.66 +0.19", "In10 -2.060 -2.080 -2.954 +0.69 +0.21", "In11 2.061 -2.080 -2.954 +0.69 +0.21", "In12 2.061 2.103 -2.954 +0.69 +0.20", "In13 -2.060 2.103 -2.955 +0.69 +0.20", "In14 -2.091 -2.047 2.974 +0.69 +0.20", "In15 2.092 -2.047 2.974 +0.69 +0.20", "In16 -2.090 2.069 2.971 +0.69 +0.21", "In17 2.090 2.069 2.971 +0.69 +0.21"]}, "primitive_cell_Å": ["4.1530 0.0000 0.0000", "0.0000 4.1530 0.0000", "0.0000 0.0000 5.9224"], "supercell_matrix": [[3, -3, 0], [3, 3, 0], [0, 0, 3]], "nearest_image_Å": 17.6}, "run_times": ["r²SCAN relaxation in VASP, with core levels and a triplet's single point (216 atoms): 2,199 s on 16 vCPUs (AMD EPYC).", "r²SCAN relaxation of the perfect cell in VASP, with core levels (216 atoms): 1,506 s on 16 vCPUs (AMD EPYC).", "r²SCAN single point in VASP, and its Bader charges in critic2, 2 runs (216 atoms): 931 to 1,058 s each on 16 vCPUs (AMD EPYC, Intel Xeon).", "r²SCAN single points without a core hole and with each, in VASP, from a semilocal warm-up, 6 runs (216 atoms): 770 to 2,804 s each on 16 vCPUs (AMD EPYC).", "HSE06 single point without a core hole, in VASP, from a semilocal warm-up, 6 runs (216 atoms): 2,165 to 3,449 s each on 16 vCPUs (AMD EPYC, Intel Xeon).", "HSE06 single point with a core hole, in VASP, from a semilocal warm-up, 6 runs (216 atoms): 2,270 to 4,243 s each on 16 vCPUs (AMD EPYC).", "PBEsol single points without a core hole and with each, in VASP, from a semilocal warm-up, 6 runs (216 atoms): 593 to 1,661 s each on 16 vCPUs (AMD EPYC).", "PBEsol single point without a core hole, in VASP, from a semilocal warm-up (216 atoms): 262 s on 16 vCPUs (AMD EPYC)."]}